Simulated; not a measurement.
{"formula": "YPd3Ag2", "space_group": "Cmmm", "property": "orbital make-up of the electronic states", "method": {"name": "r²SCAN, with Löwdin's projections of the states", "program": "our DFT code", "known_error": "In our tests on 61 crystals, our DFT code and VASP agreed within 0.05 eV on a centre and 1 point on a share nine times in ten, but another choice of orbitals often changes a share by 10 to 60% of itself, and typically moves a centre by 0.1 eV, or by 0.3 for an early metal's d and 0.7 for a metal's p."}, "notes": ["Our DFT code projects the states on free atoms' orbitals, made orthogonal by Löwdin's method, and our own script averages over energy, so counts and shares are approximate.", "A shell's centre is the mean energy of the middle 80% of its filled states, over all its element's atoms, and its marks are the means around their 10% and 90% points. Its count includes its share of the bonds, so a formally empty shell has one too.", "Energies are from the Fermi level, and states are counted down to −12 eV, or −17 for Y 4d. A shell may have gaps between its marks, so its centre is a mean and needn't be a level. Weight in a distant band can pull a mark far out, and the centre too.", "Densities of states are of both spins, and are converged to about 5%, except beside narrow peaks and in dips. Those at the Fermi level are averaged over about 0.1 eV, so beside a steep edge they take in its tail.", "The d shell of Y is wide enough to take in part of the neighbours' states, so its weight in the filled states and at the Fermi level can be too high."], "caution": "Some of these results are doubtful; see the notes after them.", "structure": {"cell": {"a": 4.188, "b": 12.624, "c": 3.927}, "sites": [["Y", "2a", 0, 0, 0], ["Pd", "2c", 0.5, 0, 0.5], ["Pd", "4j", 0, 0.1688, 0.5], ["Ag", "4i", 0, 0.329, 0]], "relaxed_in": "r²SCAN", "starting_structure": "a calculated one from the Alexandria database"}, "values": {"filled_shells": {"Y 4d": {"electrons_per_atom": 2.0, "centre_eV": -3.03, "lower_mark_eV": -5.3, "upper_mark_eV": -0.7}, "Pd 4d": {"electrons_per_atom": 9.4, "centre_eV": -2.69, "lower_mark_eV": -4.6, "upper_mark_eV": -1.5}, "Ag 4d": {"electrons_per_atom": 9.8, "centre_eV": -4.77, "lower_mark_eV": -5.6, "upper_mark_eV": -2.8}}, "states_at_the_fermi_level_per_eV_per_atom": 0.27, "mean_states_per_eV_per_atom_in_ranges_from_the_fermi_level": {"−1.5 to 0 eV": 0.52, "−0.3 to 0 eV": 0.3, "0 to 0.3 eV": 0.3, "0 to 1.5 eV": 0.32}, "shares_at_the_fermi_level_percent": {"Pd 4d": 24, "Y 4d": 22, "Ag 4d": 5, "the rest": 49}, "states_at_the_fermi_level_per_eV_per_atom_of_its_element": {"Y 4d": 0.36, "Pd 4d": 0.13, "Ag 4d": 0.042}}, "ground_state": {"method": "r²SCAN", "program": "our DFT code", "energy_above_hull_meV_per_atom": 72, "magnetic_order": "none"}, "notes_on_the_results": {"notes": ["Within 1.5 eV of the Fermi level the density of states, per eV and atom and averaged over about 0.1 eV, is highest (1.69) at the lower end of that range. Within 1.5 eV of the Fermi level it is lowest (0.20) at +0.90 eV.", "The rest of the states lies in shells that aren't named, such as most elements' outer s, or in no orbital, as between the atoms. At the Fermi level it is so large that the named shells are a poor description. Most metals' empty p shells aren't projected on, so their neighbours' counts and shares take in part of that weight."]}, "run_times": {"this_property": ["Our DFT code, r²SCAN single point with density of states (6 atoms, 9×9×9 k-mesh, 17×17×17 k-mesh for the density of states): 18 s on 16 vCPUs (AMD EPYC)."]}}